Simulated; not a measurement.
{"formula": "In2VCl5", "space_group": "Imm2", "property": "magnetic ground state among collinear orders", "method": {"name": "r²SCAN+U+rVV10 (U = 1 eV on V)", "program": "dft", "known_error": "On oxides and halides with a U in our tests, it told rightly whether a magnet has a net moment or is an antiferromagnet in 158 of 184, missed measured ordered moments by 0.3 μB on average, and gave an order to 10 of 11 that really have none. Its competing phases and elements may have used any of our builds. Put on one zero, their energies agreed within 0.13 meV per atom in nine of ten, but about one magnetic run in fifty ended in another state."}, "notes": ["The moments are spins alone, and a site's is that within a sphere whose radius is about 0.4 of its atom's shortest bond.", "In our tests on five chlorides and bromides, the gap in r²SCAN with a U was up to 1.5 eV too narrow.", "With a U, an order of the d orbitals can distort a crystal far more than it really does."], "caution": "Some of these results are doubtful; see the notes after them.", "structure": {"cell": {"a": 7.103, "b": 7.137, "c": 9.336}, "sites": [["In", "2a", 0, 0, 0], ["In", "2a", 0, 0, 0.4976], ["V", "2b", 0, 0.5, 0.2346], ["Cl", "2b", 0, 0.5, 0.4718], ["Cl", "8e", 0.2306, 0.2714, 0.1883]], "relaxed_in": "r²SCAN+U+rVV10 (U = 1 eV on V)", "starting_structure": "a calculated one from the Alexandria database"}, "values": {"magnetic_order": "ferromagnetic", "kind_of_order_is_decided_in_this_method": false, "net_moment_μB_per_formula_unit": 2.0, "magnetisation_T": 0.098, "site_moments_μB": {"V": 1.65}, "list_of_orders": [{"order": "parallel spins", "energy_meV_per_magnetic_atom": 0}, {"order": "spins opposed in half of the V–V pairs at 6.87 Å, all at 7.10 Å and none at 7.14 Å", "energy_meV_per_magnetic_atom": 0.2}, {"order": "spins opposed in half of the V–V pairs at 6.87 Å, all at 7.10 Å and all at 7.14 Å", "energy_meV_per_magnetic_atom": 0.2}, {"order": "spins opposed in half of the V–V pairs at 6.87 Å, none at 7.10 Å and all at 7.14 Å", "energy_meV_per_magnetic_atom": 0.4}, {"order": "spins opposed in all of the V–V pairs at 6.87 Å, none at 7.10 Å and none at 7.14 Å", "energy_meV_per_magnetic_atom": 0.6}]}, "ground_state": {"method": "r²SCAN+U+rVV10", "program": "dft", "energy_above_hull_meV_per_atom": 168}, "notes_on_the_results": {"notes": ["By their coarse meshes of k-points, the list's energies can be several meV off.", "The lowest orders that were compared lie within 1 meV per magnetic atom of each other, so in this method the crystal would order only below about 10 K, if at all, unless other pairs of spins couple more strongly.", "The crystal's structure is within 0.1 Å of space group I4mm.", "The crystal's relaxation began in space group I4mm with 8 atoms in the primitive cell, and didn't keep that symmetry.", "The magnetic order is undecided, since the lowest states are too close to rank with confidence. One of them has opposed spins and no net moment, and the values are for another.", "This is the lowest state found from six collinear starts. The list's distances and energies, per V, are from rougher runs with fewer k-points, on the structure relaxed from parallel spins. With the full k-points, and relaxed only where that promised a gain, the best other state lies 0.2 meV per V higher. The gap depends on the order: in r²SCAN+U+rVV10 and on the same k-points, another state, with opposed spins and no net moment, has a gap that is 0.17 eV wider. In the rougher runs, an opposed order at +0.6 meV per V has a gap in r²SCAN+U+rVV10 that is 0.24 eV wider than parallel spins'. The list leaves out the state without moments, which lies at +1769.", "The electrons with a U may settle in several states, and this is the lowest that a search found in this cell. The orbitals with a U have less symmetry than the starting structure, and the atoms were free to follow. A run that starts from free atoms' orbitals, with high parallel spins, ends instead in a metal. That lies 43 meV per atom above the lowest state that a search of the orbitals finds, with both on a starting guess that a learned potential had relaxed and DFT hadn't."]}}